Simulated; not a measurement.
{"formula": "Ca2LaIrO6", "space_group": "P2_1/c", "property": "plasma frequency and Fermi velocity", "method": {"name": "r²SCAN", "program": "The DFT code and BoltzTraP2 26.3.1", "known_error": "In our tests on 28 metals, its plasma frequencies missed the measured ones by 13% in the median and were mostly too high, most of all in the magnets Fe and FeSn, at 1.7 and 2.6 times the measured."}, "notes": ["BoltzTraP2 interpolated the bands from 588 irreducible k-points. The sums over the Fermi surface are at 300 K, without spin–orbit coupling. The plasma frequency is Drude's, unscreened. All electrons are taken to have one mean free path λ, which isn't calculated. Correlations that make electrons heavier are left out.", "These are the figures of the magnetic order that is given, and can change much with that order.", "The remaining notes are on the crystal's structure and ground state.", "Without a U, r²SCAN can turn an insulating oxide or halide with moments into a metal.", "The magnetic orders were compared without spin–orbit coupling, which is strong on Ir, and can change which is lowest.", "r²SCAN can give a metal moments that are too large, or that the real one lacks, and can choose the wrong order."], "caution": "Some of these results are doubtful; see the notes after them.", "values": {"plasma_frequency_eV": 0.21, "rms_fermi_velocity_1e5_m_per_s": 0.86, "resistivity_times_mean_free_path_1e-16_ohm_m2": null, "lowest_plasma_frequency_eV": 0.14, "highest_plasma_frequency_eV": 0.25, "resistivity_times_mean_free_path_along_best_axis_1e-16_ohm_m2": 827, "resistivity_times_mean_free_path_along_worst_axis_1e-16_ohm_m2": null, "spin_polarisation_of_current_percent": -100}, "structure": {"cell": {"a": 5.61, "b": 5.961, "c": 9.981, "beta": 124.8}, "sites": [["Ca", "4e", 0.244, 0.0519, 0.734], ["La", "2a", 0, 0, 0], ["Ir", "2d", 0.5, 0, 0.5], ["O", "4e", 0.1555, 0.0734, 0.2744], ["O", "4e", 0.2512, 0.6706, 0.0464], ["O", "4e", 0.4236, 0.2303, 0.0788]], "relaxed_in": "r²SCAN", "starting_structure": "a calculated one from the Open Quantum Materials Database"}, "ground_state": {"method": "r²SCAN", "program": "dft", "energy_above_hull_meV_per_atom": 91, "magnetic_order": "ferromagnetic", "kind_of_order_is_decided_in_this_method": false}, "notes_on_the_results": {"notes": ["The plasma frequency is 0.25 eV along b, 0.23 along a and 0.14 normal to the ab plane, with a root mean square of 0.21.", "The resistivity times λ is 827 × 10⁻¹⁶ Ω m² along b, 875 at 2° from a and 2000 at 2° from the normal to the ab plane, with a harmonic mean of 1000. A product of over 999 isn't given as a value, since it is only rough, and the k-mesh's noise can make it far too low.", "The mean plasma frequency is 0.00 eV for the majority spin and 0.21 eV for the minority spin, which add in squares. In these sums the two spins have 0.00 and 0.03 states per eV and atom. With one relaxation time, the current's spin polarisation is 100%, in favour of the minority spin.", "A plasma frequency under 0.2 eV may be mostly the k-mesh's noise.", "In this method it has few carriers, whose number rests on a slight overlap of the bands, so these figures are only rough.", "The remaining notes are on the crystal's structure and ground state.", "The magnetic order is undecided, since the lowest states are too close to rank with confidence.", "The gap depends on the order: in r²SCAN and on the same k-points, another state, with opposed spins and no net moment, has a gap of 0.41 eV.", "Spin–orbit coupling takes the ground state's density of states at the Fermi level from 0.06 to 0.11 per eV per atom.", "By the formula's charges, its Ir has four 5d electrons, and in an octahedron spin–orbit coupling usually leaves such an ion with no moment (J = 0). So the real crystal may well have no moments on Ir, and no order of them. In our tests K₂OsBr₆ and Ba₂YIrO₆ kept their moments even with the coupling, though both are really non-magnetic (Warzanowski et al., doi:10.1103/PhysRevB.108.125120, 2023; and Hammerath et al., arXiv:1707.06027, 2017)."]}, "run_times": {"this_property": ["r²SCAN single point with band energies, 5 runs (20 atoms, 384 k-points, spin-polarised): from 54 s (bands at 88 k-points) to 2.0 min (bands at 588 k-points) on 16 vCPUs (Intel Xeon), summing to 7.1 min.", "BoltzTraP2, band interpolation and Boltzmann transport, 3 runs (20 atoms, 8 bands): from 3 s (88 irreducible k-points) to 5 s (588 irreducible k-points) on 4 vCPUs (AMD EPYC), summing to 11 s.", "Together these used 1.9 vCPU-hours."]}}